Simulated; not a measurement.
{"material": "amorphous Hf₀.₈B₀.₂O₁.₁₆N₀.₅ on GaN", "family": "amorphous insulators on GaN and silicon carbide", "design": {"channel": "GaN", "host": "Hf", "guest": "B", "share": 0.2, "nitrogen": 0.3}, "what": "one periodic stack of amorphous Hf₀.₈B₀.₂O₁.₁₆N₀.₅ and GaN(0001), with two interfaces", "formula": "Ga120Hf36B9H18N145O57", "method": "Quenched from the melt with the learned potential PET-MAD, and partly relaxed in r²SCAN with the channel's inner planes held. The barriers use this stack's line-up, HSE06 edges for the channel, and dielectric-dependent PBE0 edges for the vibrating glass. The channel is two mirrored halves, whose backs are capped with hydrogen and face each other across a gap.", "check_against_measurements": {"summary": "Barriers for holes were compared with 18 photoemission values from three groups, mostly of simple oxides on GaN. A change of insulator within one group's values was 0.63 eV off, against 1.03 eV for predicting no change, but among the metal oxides alone it was hardly better than predicting no change. Barriers for electrons failed the same check (1.6 eV off, no better than no change), and oxynitrides, the interface's own dipole and the other properties are unchecked.", "properties": {"barrier for holes": {"bar": "missed, with an error in a change of 0.63 eV, where 0.5 was allowed and predicting no change gives 1.03", "least_change_taken_as_resolved": "0.65 eV"}}, "failed": {"barrier for electrons": "an error in a change of 1.63 eV, against a bar of 0.50 and 1.60 for predicting no change"}}, "known_limit": "Against 12 measured cases on GaN and SiC, ten of this method's conduction edges were within about 0.8 eV, as often high as low. MgO's was about 3 eV too low, and that of an oxide of Al and Ti 1.5 eV too high. So a change in the barrier for electrons between insulators was no better than predicting none.", "caveats": ["By our own rule, a cell is partly crystallised if its cations' strongest Bragg peak is over half a perfect crystal's. Glassy ones have 0.15 to 0.4 of it, and some lie between.", "The hybrid's gaps of these glasses can miss those of real films by about 2 eV either way. Silica's is 9.9 eV against a measured 8.9 (Afanas'ev and Stesmans, 2000), and MgO's barriers on GaN are 2.3 eV for holes and 0.1 for electrons, against a measured 1.2 and 2.8 (Supardan and colleagues, 2019)."], "against_photoemission": "This very pair wasn't compared. In the check's HfO₂ on GaN, the barrier for holes is 0.31 eV above the median of 2 series of measurements (whose values span 1.3 eV). Nitrogen moves the valence edge, and this design may miss by another amount.", "quench_ps": 13.8, "partly_crystallised": false, "strongest_bragg_peak_of_the_cations": 0.263, "barriers_ev": {"electrons": 1.448, "holes": -0.034}, "r2scan_gap_at_one_k_point_ev": 1.95, "largest_force_left_ev_angstrom": 0.073, "structure_from_learned_potential": {"lattice_angstrom": [[9.567, 5.524, 0.0], [-9.567, 5.524, 0.0], [0.0, 0.0, 45.536]], "sites_fractional": [["Ga", 0.0019, 0.4975, 0.6127], ["Ga", 0.1686, 0.834, 0.6147], ["Ga", 0.9953, 0.998, 0.6158], ["Ga", 0.1658, 0.3326, 0.6153], ["Ga", 0.3358, 0.6618, 0.6195], ["Ga", 0.3345, 0.1657, 0.6145], ["Ga", 0.4963, 0.494, 0.6179], ["Ga", 0.664, 0.8326, 0.6149], ["Ga", 0.4989, 0.0028, 0.6188], ["Ga", 0.6674, 0.3316, 0.6153], ["Ga", 0.8297, 0.6662, 0.6124], ["Ga", 0.8299, 0.1647, 0.6162], ["N", 0.1712, 0.6657, 0.6028], ["N", 0.3355, 0.0013, 0.6015], ["N", 0.1644, 0.1644, 0.6023], ["N", 0.3332, 0.4959, 0.6025], ["N", 0.4962, 0.8333, 0.604], ["N", 0.5021, 0.3341, 0.6021], ["N", 0.6596, 0.6629, 0.6018], ["N", 0.8305, 0.999, 0.6018], ["N", 0.6658, 0.1651, 0.601], ["N", 0.8343, 0.4998, 0.6011], ["N", 0.9992, 0.8334, 0.6021], ["N", 0.9986, 0.3282, 0.6015], ["Ga", 0.1687, 0.667, 0.5593], ["Ga", 0.335, 0.0008, 0.559], ["Ga", 0.1664, 0.1665, 0.5591], ["Ga", 0.3338, 0.5, 0.5595], ["Ga", 0.4987, 0.8337, 0.5601], ["Ga", 0.5007, 0.3342, 0.5591], ["Ga", 0.6644, 0.6657, 0.5588], ["Ga", 0.833, 0.0002, 0.5589], ["Ga", 0.6662, 0.1659, 0.5589], ["Ga", 0.8328, 0.4991, 0.5582], ["Ga", 0.0006, 0.8341, 0.5587], ["Ga", 0.9995, 0.3316, 0.5585], ["N", 0.0, 0.5, 0.5451], ["N", 0.1667, 0.8333, 0.5451], ["N", 0.0, 0.0, 0.5451], ["N", 0.1667, 0.3333, 0.5451], ["N", 0.3333, 0.6667, 0.5451], ["N", 0.3333, 0.1667, 0.5451], ["N", 0.5, 0.5, 0.5451], ["N", 0.6667, 0.8333, 0.5451], ["N", 0.5, 0.0, 0.5451], ["N", 0.6667, 0.3333, 0.5451], ["N", 0.8333, 0.6667, 0.5451], ["N", 0.8333, 0.1667, 0.5451], ["Ga", 0.0, 0.5, 0.5021], ["Ga", 0.1667, 0.8333, 0.5021], ["Ga", 0.0, 0.0, 0.5021], ["Ga", 0.1667, 0.3333, 0.5021], ["Ga", 0.3333, 0.6667, 0.5021], ["Ga", 0.3333, 0.1667, 0.5021], ["Ga", 0.5, 0.5, 0.5021], ["Ga", 0.6667, 0.8333, 0.5021], ["Ga", 0.5, 0.0, 0.5021], ["Ga", 0.6667, 0.3333, 0.5021], ["Ga", 0.8333, 0.6667, 0.5021], ["Ga", 0.8333, 0.1667, 0.5021], ["N", 0.1667, 0.6667, 0.488], ["N", 0.3333, 1.0, 0.488], ["N", 0.1667, 0.1667, 0.488], ["N", 0.3333, 0.5, 0.488], ["N", 0.5, 0.8333, 0.488], ["N", 0.5, 0.3333, 0.488], ["N", 0.6667, 0.6667, 0.488], ["N", 0.8333, 1.0, 0.488], ["N", 0.6667, 0.1667, 0.488], ["N", 0.8333, 0.5, 0.488], ["N", 0.0, 0.8333, 0.488], ["N", 1.0, 0.3333, 0.488], ["Ga", 0.1667, 0.6667, 0.4451], ["Ga", 0.3333, 1.0, 0.4451], ["Ga", 0.1667, 0.1667, 0.4451], ["Ga", 0.3333, 0.5, 0.4451], ["Ga", 0.5, 0.8333, 0.4451], ["Ga", 0.5, 0.3333, 0.4451], ["Ga", 0.6667, 0.6667, 0.4451], ["Ga", 0.8333, 1.0, 0.4451], ["Ga", 0.6667, 0.1667, 0.4451], ["Ga", 0.8333, 0.5, 0.4451], ["Ga", 0.0, 0.8333, 0.4451], ["Ga", 1.0, 0.3333, 0.4451], ["N", 0.0, 0.5, 0.431], ["N", 0.1667, 0.8333, 0.431], ["N", 0.0, 0.0, 0.431], ["N", 0.1667, 0.3333, 0.431], ["N", 0.3333, 0.6667, 0.431], ["N", 0.3333, 0.1667, 0.431], ["N", 0.5, 0.5, 0.431], ["N", 0.6667, 0.8333, 0.431], ["N", 0.5, 0.0, 0.431], ["N", 0.6667, 0.3333, 0.431], ["N", 0.8333, 0.6667, 0.431], ["N", 0.8333, 0.1667, 0.431], ["Ga", 0.0, 0.5, 0.388], ["Ga", 0.1667, 0.8333, 0.388], ["Ga", 0.0, 0.0, 0.388], ["Ga", 0.1667, 0.3333, 0.388], ["Ga", 0.3333, 0.6667, 0.388], ["Ga", 0.3333, 0.1667, 0.388], ["Ga", 0.5, 0.5, 0.388], ["Ga", 0.6667, 0.8333, 0.388], ["Ga", 0.5, 0.0, 0.388], ["Ga", 0.6667, 0.3333, 0.388], ["Ga", 0.8333, 0.6667, 0.388], ["Ga", 0.8333, 0.1667, 0.388], ["N", 0.1667, 0.6667, 0.374], ["N", 0.3333, 1.0, 0.374], ["N", 0.1667, 0.1667, 0.374], ["N", 0.3333, 0.5, 0.374], ["N", 0.5, 0.8333, 0.374], ["N", 0.5, 0.3333, 0.374], ["N", 0.6667, 0.6667, 0.374], ["N", 0.8333, 1.0, 0.374], ["N", 0.6667, 0.1667, 0.374], ["N", 0.8333, 0.5, 0.374], ["N", 0.0, 0.8333, 0.374], ["N", 1.0, 0.3333, 0.374], ["H", 0.3333, 1.0, 0.3516], ["H", 0.1667, 0.1667, 0.3516], ["H", 0.3333, 0.5, 0.3516], ["H", 0.5, 0.8333, 0.3516], ["H", 0.6667, 0.6667, 0.3516], ["H", 0.6667, 0.1667, 0.3516], ["H", 0.8333, 0.5, 0.3516], ["H", 0.0, 0.8333, 0.3516], ["H", 1.0, 0.3333, 0.3516], ["Ga", 0.9934, 0.5012, 0.999], ["Ga", 0.1716, 0.8305, 0.0006], ["Ga", 0.9985, 0.9954, 0.0014], ["Ga", 0.1589, 0.326, 0.9976], ["Ga", 0.323, 0.6581, 0.0001], ["Ga", 0.3299, 0.1681, 0.0029], ["Ga", 0.4985, 0.4992, 0.9973], ["Ga", 0.6608, 0.8324, 0.0014], ["Ga", 0.5023, 0.006, 0.003], ["Ga", 0.6634, 0.3347, 1.0], ["Ga", 0.8283, 0.6669, 0.0002], ["Ga", 0.8274, 0.1622, 0.9969], ["N", 0.1618, 0.661, 0.0145], ["N", 0.3328, 0.0011, 0.0151], ["N", 0.1628, 0.1676, 0.0152], ["N", 0.3287, 0.4938, 0.0118], ["N", 0.49, 0.8293, 0.0139], ["N", 0.4985, 0.3364, 0.0141], ["N", 0.6607, 0.6645, 0.0139], ["N", 0.8295, 0.9973, 0.0141], ["N", 0.6693, 0.1723, 0.0145], ["N", 0.8289, 0.5005, 0.014], ["N", 0.0004, 0.8271, 0.0139], ["N", 0.9952, 0.3324, 0.0114], ["Ga", 0.1659, 0.6657, 0.0573], ["Ga", 0.3331, 1.0, 0.0578], ["Ga", 0.1661, 0.1675, 0.0575], ["Ga", 0.3329, 0.4984, 0.0561], ["Ga", 0.4985, 0.8323, 0.0572], ["Ga", 0.5007, 0.3347, 0.057], ["Ga", 0.6657, 0.6658, 0.0569], ["Ga", 0.8329, 0.0003, 0.0569], ["Ga", 0.6685, 0.1684, 0.0572], ["Ga", 0.8331, 0.5001, 0.0569], ["Ga", 1.0, 0.8322, 0.057], ["Ga", 0.9993, 0.3329, 0.0557], ["N", 0.0, 0.5, 0.0711], ["N", 0.1667, 0.8333, 0.0711], ["N", 0.0, 0.0, 0.0711], ["N", 0.1667, 0.3333, 0.0711], ["N", 0.3333, 0.6667, 0.0711], ["N", 0.3333, 0.1667, 0.0711], ["N", 0.5, 0.5, 0.0711], ["N", 0.6667, 0.8333, 0.0711], ["N", 0.5, 0.0, 0.0711], ["N", 0.6667, 0.3333, 0.0711], ["N", 0.8333, 0.6667, 0.0711], ["N", 0.8333, 0.1667, 0.0711], ["Ga", 0.0, 0.5, 0.1141], ["Ga", 0.1667, 0.8333, 0.1141], ["Ga", 0.0, 0.0, 0.1141], ["Ga", 0.1667, 0.3333, 0.1141], ["Ga", 0.3333, 0.6667, 0.1141], ["Ga", 0.3333, 0.1667, 0.1141], ["Ga", 0.5, 0.5, 0.1141], ["Ga", 0.6667, 0.8333, 0.1141], ["Ga", 0.5, 0.0, 0.1141], ["Ga", 0.6667, 0.3333, 0.1141], ["Ga", 0.8333, 0.6667, 0.1141], ["Ga", 0.8333, 0.1667, 0.1141], ["N", 0.1667, 0.6667, 0.1281], ["N", 0.3333, 1.0, 0.1281], ["N", 0.1667, 0.1667, 0.1281], ["N", 0.3333, 0.5, 0.1281], ["N", 0.5, 0.8333, 0.1281], ["N", 0.5, 0.3333, 0.1281], ["N", 0.6667, 0.6667, 0.1281], ["N", 0.8333, 1.0, 0.1281], ["N", 0.6667, 0.1667, 0.1281], ["N", 0.8333, 0.5, 0.1281], ["N", 0.0, 0.8333, 0.1281], ["N", 1.0, 0.3333, 0.1281], ["Ga", 0.1667, 0.6667, 0.1711], ["Ga", 0.3333, 1.0, 0.1711], ["Ga", 0.1667, 0.1667, 0.1711], ["Ga", 0.3333, 0.5, 0.1711], ["Ga", 0.5, 0.8333, 0.1711], ["Ga", 0.5, 0.3333, 0.1711], ["Ga", 0.6667, 0.6667, 0.1711], ["Ga", 0.8333, 1.0, 0.1711], ["Ga", 0.6667, 0.1667, 0.1711], ["Ga", 0.8333, 0.5, 0.1711], ["Ga", 0.0, 0.8333, 0.1711], ["Ga", 1.0, 0.3333, 0.1711], ["N", 0.0, 0.5, 0.1852], ["N", 0.1667, 0.8333, 0.1852], ["N", 0.0, 0.0, 0.1852], ["N", 0.1667, 0.3333, 0.1852], ["N", 0.3333, 0.6667, 0.1852], ["N", 0.3333, 0.1667, 0.1852], ["N", 0.5, 0.5, 0.1852], ["N", 0.6667, 0.8333, 0.1852], ["N", 0.5, 0.0, 0.1852], ["N", 0.6667, 0.3333, 0.1852], ["N", 0.8333, 0.6667, 0.1852], ["N", 0.8333, 0.1667, 0.1852], ["Ga", 0.0, 0.5, 0.2281], ["Ga", 0.1667, 0.8333, 0.2281], ["Ga", 0.0, 0.0, 0.2281], ["Ga", 0.1667, 0.3333, 0.2281], ["Ga", 0.3333, 0.6667, 0.2281], ["Ga", 0.3333, 0.1667, 0.2281], ["Ga", 0.5, 0.5, 0.2281], ["Ga", 0.6667, 0.8333, 0.2281], ["Ga", 0.5, 0.0, 0.2281], ["Ga", 0.6667, 0.3333, 0.2281], ["Ga", 0.8333, 0.6667, 0.2281], ["Ga", 0.8333, 0.1667, 0.2281], ["N", 0.1667, 0.6667, 0.2422], ["N", 0.3333, 1.0, 0.2422], ["N", 0.1667, 0.1667, 0.2422], ["N", 0.3333, 0.5, 0.2422], ["N", 0.5, 0.8333, 0.2422], ["N", 0.5, 0.3333, 0.2422], ["N", 0.6667, 0.6667, 0.2422], ["N", 0.8333, 1.0, 0.2422], ["N", 0.6667, 0.1667, 0.2422], ["N", 0.8333, 0.5, 0.2422], ["N", 0.0, 0.8333, 0.2422], ["N", 1.0, 0.3333, 0.2422], ["H", 0.3333, 1.0, 0.2646], ["H", 0.1667, 0.1667, 0.2646], ["H", 0.3333, 0.5, 0.2646], ["H", 0.5, 0.8333, 0.2646], ["H", 0.6667, 0.6667, 0.2646], ["H", 0.6667, 0.1667, 0.2646], ["H", 0.8333, 0.5, 0.2646], ["H", 0.0, 0.8333, 0.2646], ["H", 1.0, 0.3333, 0.2646], ["Hf", 0.4856, 0.1293, 0.7638], ["O", 0.9526, 0.5181, 0.9036], ["O", 0.6879, 0.8282, 0.6558], ["Hf", 0.6765, 0.7067, 0.9306], ["O", 0.1551, 0.4874, 0.7043], ["O", 0.6846, 0.4868, 0.704], ["O", 0.9291, 0.623, 0.7441], ["O", 0.3343, 0.195, 0.6548], ["O", 0.8163, 0.987, 0.7558], ["Hf", 0.6627, 0.7999, 0.7452], ["O", 0.7945, 0.4721, 0.7865], ["O", 0.272, 0.9901, 0.7936], ["Hf", 0.912, 0.7145, 0.7903], ["Hf", 0.5683, 0.9438, 0.8229], ["Hf", 0.7357, 0.4082, 0.7412], ["Hf", 0.7468, 0.0054, 0.8815], ["O", 0.0602, 0.7886, 0.9186], ["N", 0.5389, 0.0534, 0.6596], ["N", 0.8026, 0.8161, 0.7091], ["B", 0.2516, 0.5513, 0.7655], ["Hf", 0.21, 0.8614, 0.8289], ["Hf", 0.9291, 0.1296, 0.7836], ["Hf", 0.8118, 0.9923, 0.6844], ["O", 0.8699, 0.4361, 0.8495], ["N", 0.5634, 0.3547, 0.837], ["O", 0.4913, 0.4939, 0.9548], ["Hf", 0.4792, 0.9744, 0.7014], ["O", 0.5719, 0.0881, 0.7977], ["O", 0.8001, 0.6407, 0.653], ["O", 0.547, 0.0204, 0.9625], ["O", 0.7995, 0.0159, 0.8195], ["O", 0.1249, 0.0034, 0.7074], ["N", 0.0298, 0.7073, 0.6907], ["Hf", 0.1875, 0.9873, 0.9393], ["N", 0.0306, 0.0022, 0.9616], ["O", 0.9867, 0.4731, 0.6533], ["N", 0.0555, 0.8792, 0.7628], ["Hf", 0.4603, 0.8301, 0.9402], ["O", 0.3562, 0.544, 0.8454], ["Hf", 0.6633, 0.6641, 0.6799], ["O", 0.5179, 0.8114, 0.7755], ["N", 0.7743, 0.6429, 0.8987], ["O", 0.986, 0.0179, 0.6564], ["N", 0.3578, 0.343, 0.9044], ["N", 0.8111, 0.1337, 0.9554], ["N", 0.5386, 0.3449, 0.7634], ["N", 0.2723, 0.6865, 0.7561], ["Hf", 0.0023, 0.3929, 0.8794], ["O", 0.9876, 0.1641, 0.702], ["Hf", 0.8099, 0.512, 0.9329], ["B", 0.2567, 0.0608, 0.7198], ["B", 0.4745, 0.2203, 0.8417], ["N", 0.1927, 0.5177, 0.8998], ["O", 0.1706, 0.4914, 0.7899], ["N", 0.3295, 0.3133, 0.7072], ["O", 0.3584, 0.077, 0.7007], ["O", 0.7619, 0.6193, 0.8284], ["Hf", 0.9855, 0.3283, 0.683], ["N", 0.377, 0.0955, 0.8506], ["O", 0.9857, 0.5439, 0.9591], ["N", 0.2825, 0.0983, 0.7499], ["Hf", 0.2571, 0.1643, 0.879], ["Hf", 0.9553, 0.8497, 0.8894], ["O", 0.1467, 0.3125, 0.9545], ["O", 0.1539, 0.33, 0.6582], ["Hf", 0.6048, 0.4829, 0.7989], ["O", 0.2984, 0.6379, 0.9572], ["O", 0.5004, 0.4827, 0.6608], ["Hf", 0.4513, 0.0031, 0.8843], ["Hf", 0.8535, 0.5164, 0.6748], ["B", 0.6747, 0.1787, 0.6603], ["Hf", 0.9722, 0.8084, 0.7223], ["N", 0.3339, 0.809, 0.905], ["N", 0.6008, 0.2047, 0.7236], ["O", 0.8931, 0.4145, 0.7094], ["O", 0.5938, 0.8264, 0.861], ["O", 0.6169, 0.8036, 0.9613], ["N", 0.6193, 0.0103, 0.915], ["Hf", 0.3272, 0.3158, 0.7558], ["Hf", 0.3095, 0.4646, 0.9288], ["O", 0.0982, 0.8792, 0.86], ["N", 0.8044, 0.1667, 0.6598], ["N", 0.0902, 0.0529, 0.9056], ["N", 0.0564, 0.6786, 0.8101], ["O", 0.8702, 0.929, 0.8587], ["Hf", 0.1423, 0.6594, 0.9272], ["Hf", 0.9836, 0.1175, 0.936], ["O", 0.9211, 0.8961, 0.8086], ["O", 0.3565, 0.6249, 0.6579], ["O", 0.8966, 0.2864, 0.7815], ["O", 0.1401, 0.2271, 0.7806], ["B", 0.8638, 0.9371, 0.8291], ["N", 0.37, 0.0963, 0.9102], ["Hf", 0.3891, 0.6909, 0.8727], ["O", 0.1899, 0.2219, 0.8445], ["B", 0.1748, 0.7928, 0.6789], ["O", 0.231, 0.8415, 0.9609], ["O", 0.4307, 0.9333, 0.7478], ["O", 0.4039, 0.4332, 0.7953], ["B", 0.6737, 0.0703, 0.9444], ["O", 0.7041, 0.6699, 0.7705], ["O", 0.6553, 0.3692, 0.9028], ["Hf", 0.9676, 0.4623, 0.8083], ["Hf", 0.1244, 0.6344, 0.7226], ["O", 0.3378, 0.1675, 0.9626], ["O", 0.2015, 0.8628, 0.6535], ["O", 0.8084, 0.9052, 0.9144], ["Hf", 0.2335, 0.3851, 0.8208], ["O", 0.9197, 0.1963, 0.8935], ["N", 0.6789, 0.3162, 0.658], ["O", 0.4858, 0.6722, 0.913], ["O", 0.6608, 0.3554, 0.9589], ["B", 0.4039, 0.8076, 0.7605], ["Hf", 0.3424, 0.5089, 0.6919], ["Hf", 0.1663, 0.168, 0.6783], ["O", 0.0536, 0.3789, 0.8375], ["B", 0.1908, 0.9833, 0.7699], ["O", 0.6387, 0.9362, 0.7097], ["Hf", 0.4779, 0.289, 0.9304], ["Hf", 0.5012, 0.2809, 0.687], ["N", 0.3726, 0.8377, 0.8435], ["Hf", 0.7337, 0.492, 0.8638], ["O", 0.5232, 0.6455, 0.7118], ["O", 0.7914, 0.6565, 0.959], ["O", 0.3029, 0.4858, 0.7481], ["O", 0.6362, 0.0793, 0.8577], ["N", 0.2787, 0.7947, 0.6984]]}, "structure_after_r2scan": {"lattice_angstrom": [[9.567, 5.524, 0.0], [-9.567, 5.524, 0.0], [0.0, 0.0, 45.536]], "sites_fractional": [["Ga", 0.0019, 0.499, 0.6131], ["Ga", 0.1696, 0.8345, 0.615], ["Ga", 0.9966, 0.0003, 0.6162], ["Ga", 0.1667, 0.335, 0.6158], ["Ga", 0.3365, 0.6641, 0.6202], ["Ga", 0.3348, 0.1681, 0.6145], ["Ga", 0.4968, 0.4963, 0.6182], ["Ga", 0.6648, 0.8347, 0.6153], ["Ga", 0.499, 0.005, 0.6196], ["Ga", 0.668, 0.3335, 0.6157], ["Ga", 0.8301, 0.6674, 0.6127], ["Ga", 0.8303, 0.1664, 0.6167], ["N", 0.1713, 0.6661, 0.6026], ["N", 0.3357, 0.003, 0.6016], ["N", 0.165, 0.1669, 0.6022], ["N", 0.3339, 0.4982, 0.6027], ["N", 0.497, 0.8354, 0.6042], ["N", 0.5028, 0.3364, 0.602], ["N", 0.6604, 0.665, 0.6019], ["N", 0.8314, 0.0009, 0.6019], ["N", 0.6664, 0.1668, 0.6012], ["N", 0.8346, 0.5014, 0.6011], ["N", 0.0002, 0.835, 0.6024], ["N", 0.9993, 0.33, 0.6017], ["Ga", 0.1687, 0.6669, 0.5595], ["Ga", 0.3352, 0.001, 0.5592], ["Ga", 0.1664, 0.1669, 0.5592], ["Ga", 0.3339, 0.5003, 0.5598], ["Ga", 0.4986, 0.834, 0.5605], ["Ga", 0.5009, 0.3345, 0.5593], ["Ga", 0.6644, 0.666, 0.559], ["Ga", 0.833, 0.0006, 0.5592], ["Ga", 0.6662, 0.166, 0.5592], ["Ga", 0.8329, 0.4993, 0.5585], ["Ga", 0.0007, 0.8343, 0.559], ["Ga", 0.9996, 0.3317, 0.5589], ["N", 0.0, 0.5, 0.5451], ["N", 0.1667, 0.8333, 0.5451], ["N", 0.0, 0.0, 0.5451], ["N", 0.1667, 0.3333, 0.5451], ["N", 0.3333, 0.6667, 0.5451], ["N", 0.3333, 0.1667, 0.5451], ["N", 0.5, 0.5, 0.5451], ["N", 0.6667, 0.8333, 0.5451], ["N", 0.5, 0.0, 0.5451], ["N", 0.6667, 0.3333, 0.5451], ["N", 0.8333, 0.6667, 0.5451], ["N", 0.8333, 0.1667, 0.5451], ["Ga", 0.0, 0.5, 0.5021], ["Ga", 0.1667, 0.8333, 0.5021], ["Ga", 0.0, 0.0, 0.5021], ["Ga", 0.1667, 0.3333, 0.5021], ["Ga", 0.3333, 0.6667, 0.5021], ["Ga", 0.3333, 0.1667, 0.5021], ["Ga", 0.5, 0.5, 0.5021], ["Ga", 0.6667, 0.8333, 0.5021], ["Ga", 0.5, 0.0, 0.5021], ["Ga", 0.6667, 0.3333, 0.5021], ["Ga", 0.8333, 0.6667, 0.5021], ["Ga", 0.8333, 0.1667, 0.5021], ["N", 0.1667, 0.6667, 0.488], ["N", 0.3333, 1.0, 0.488], ["N", 0.1667, 0.1667, 0.488], ["N", 0.3333, 0.5, 0.488], ["N", 0.5, 0.8333, 0.488], ["N", 0.5, 0.3333, 0.488], ["N", 0.6667, 0.6667, 0.488], ["N", 0.8333, 1.0, 0.488], ["N", 0.6667, 0.1667, 0.488], ["N", 0.8333, 0.5, 0.488], ["N", 0.0, 0.8333, 0.488], ["N", 1.0, 0.3333, 0.488], ["Ga", 0.1667, 0.6667, 0.4451], ["Ga", 0.3333, 1.0, 0.4451], ["Ga", 0.1667, 0.1667, 0.4451], ["Ga", 0.3333, 0.5, 0.4451], ["Ga", 0.5, 0.8333, 0.4451], ["Ga", 0.5, 0.3333, 0.4451], ["Ga", 0.6667, 0.6667, 0.4451], ["Ga", 0.8333, 1.0, 0.4451], ["Ga", 0.6667, 0.1667, 0.4451], ["Ga", 0.8333, 0.5, 0.4451], ["Ga", 0.0, 0.8333, 0.4451], ["Ga", 1.0, 0.3333, 0.4451], ["N", 0.0, 0.5, 0.431], ["N", 0.1667, 0.8333, 0.431], ["N", 0.0, 0.0, 0.431], ["N", 0.1667, 0.3333, 0.431], ["N", 0.3333, 0.6667, 0.431], ["N", 0.3333, 0.1667, 0.431], ["N", 0.5, 0.5, 0.431], ["N", 0.6667, 0.8333, 0.431], ["N", 0.5, 0.0, 0.431], ["N", 0.6667, 0.3333, 0.431], ["N", 0.8333, 0.6667, 0.431], ["N", 0.8333, 0.1667, 0.431], ["Ga", 0.0, 0.5, 0.388], ["Ga", 0.1667, 0.8333, 0.388], ["Ga", 0.0, 0.0, 0.388], ["Ga", 0.1667, 0.3333, 0.388], ["Ga", 0.3333, 0.6667, 0.388], ["Ga", 0.3333, 0.1667, 0.388], ["Ga", 0.5, 0.5, 0.388], ["Ga", 0.6667, 0.8333, 0.388], ["Ga", 0.5, 0.0, 0.388], ["Ga", 0.6667, 0.3333, 0.388], ["Ga", 0.8333, 0.6667, 0.388], ["Ga", 0.8333, 0.1667, 0.388], ["N", 0.1667, 0.6667, 0.374], ["N", 0.3333, 1.0, 0.374], ["N", 0.1667, 0.1667, 0.374], ["N", 0.3333, 0.5, 0.374], ["N", 0.5, 0.8333, 0.374], ["N", 0.5, 0.3333, 0.374], ["N", 0.6667, 0.6667, 0.374], ["N", 0.8333, 1.0, 0.374], ["N", 0.6667, 0.1667, 0.374], ["N", 0.8333, 0.5, 0.374], ["N", 0.0, 0.8333, 0.374], ["N", 1.0, 0.3333, 0.374], ["H", 0.3333, 1.0, 0.3516], ["H", 0.1667, 0.1667, 0.3516], ["H", 0.3333, 0.5, 0.3516], ["H", 0.5, 0.8333, 0.3516], ["H", 0.6667, 0.6667, 0.3516], ["H", 0.6667, 0.1667, 0.3516], ["H", 0.8333, 0.5, 0.3516], ["H", 0.0, 0.8333, 0.3516], ["H", 1.0, 0.3333, 0.3516], ["Ga", 0.9974, 0.5027, 0.9993], ["Ga", 0.1748, 0.8313, 0.0007], ["Ga", 0.0036, 0.9971, 0.0009], ["Ga", 0.163, 0.3278, 0.9977], ["Ga", 0.3268, 0.6596, 0.0002], ["Ga", 0.3339, 0.1692, 0.0027], ["Ga", 0.5019, 0.4997, 0.9974], ["Ga", 0.665, 0.8328, 0.0015], ["Ga", 0.5057, 0.0069, 0.0026], ["Ga", 0.6674, 0.336, 1.0], ["Ga", 0.8317, 0.6676, 0.0001], ["Ga", 0.8317, 0.1631, 0.997], ["N", 0.1656, 0.6623, 0.0148], ["N", 0.3366, 0.0022, 0.0152], ["N", 0.1672, 0.1695, 0.0152], ["N", 0.3322, 0.4953, 0.0122], ["N", 0.4943, 0.8308, 0.014], ["N", 0.5024, 0.3373, 0.0143], ["N", 0.6641, 0.6649, 0.0141], ["N", 0.8339, 0.9981, 0.0141], ["N", 0.6727, 0.1729, 0.0145], ["N", 0.8325, 0.5017, 0.0142], ["N", 0.0035, 0.828, 0.014], ["N", 0.9989, 0.3336, 0.0117], ["Ga", 0.1662, 0.6659, 0.0573], ["Ga", 0.3336, 0.0001, 0.0576], ["Ga", 0.1665, 0.1677, 0.0574], ["Ga", 0.3332, 0.4984, 0.056], ["Ga", 0.4988, 0.8325, 0.0571], ["Ga", 0.501, 0.3348, 0.0569], ["Ga", 0.666, 0.6658, 0.0568], ["Ga", 0.8336, 0.0004, 0.0567], ["Ga", 0.6687, 0.1685, 0.057], ["Ga", 0.8334, 0.5004, 0.0568], ["Ga", 0.0002, 0.8323, 0.0568], ["Ga", 0.9997, 0.3331, 0.0556], ["N", 0.0, 0.5, 0.0711], ["N", 0.1667, 0.8333, 0.0711], ["N", 0.0, 0.0, 0.0711], ["N", 0.1667, 0.3333, 0.0711], ["N", 0.3333, 0.6667, 0.0711], ["N", 0.3333, 0.1667, 0.0711], ["N", 0.5, 0.5, 0.0711], ["N", 0.6667, 0.8333, 0.0711], ["N", 0.5, 0.0, 0.0711], ["N", 0.6667, 0.3333, 0.0711], ["N", 0.8333, 0.6667, 0.0711], ["N", 0.8333, 0.1667, 0.0711], ["Ga", 0.0, 0.5, 0.1141], ["Ga", 0.1667, 0.8333, 0.1141], ["Ga", 0.0, 0.0, 0.1141], ["Ga", 0.1667, 0.3333, 0.1141], ["Ga", 0.3333, 0.6667, 0.1141], ["Ga", 0.3333, 0.1667, 0.1141], ["Ga", 0.5, 0.5, 0.1141], ["Ga", 0.6667, 0.8333, 0.1141], ["Ga", 0.5, 0.0, 0.1141], ["Ga", 0.6667, 0.3333, 0.1141], ["Ga", 0.8333, 0.6667, 0.1141], ["Ga", 0.8333, 0.1667, 0.1141], ["N", 0.1667, 0.6667, 0.1281], ["N", 0.3333, 1.0, 0.1281], ["N", 0.1667, 0.1667, 0.1281], ["N", 0.3333, 0.5, 0.1281], ["N", 0.5, 0.8333, 0.1281], ["N", 0.5, 0.3333, 0.1281], ["N", 0.6667, 0.6667, 0.1281], ["N", 0.8333, 1.0, 0.1281], ["N", 0.6667, 0.1667, 0.1281], ["N", 0.8333, 0.5, 0.1281], ["N", 0.0, 0.8333, 0.1281], ["N", 1.0, 0.3333, 0.1281], ["Ga", 0.1667, 0.6667, 0.1711], ["Ga", 0.3333, 1.0, 0.1711], ["Ga", 0.1667, 0.1667, 0.1711], ["Ga", 0.3333, 0.5, 0.1711], ["Ga", 0.5, 0.8333, 0.1711], ["Ga", 0.5, 0.3333, 0.1711], ["Ga", 0.6667, 0.6667, 0.1711], ["Ga", 0.8333, 1.0, 0.1711], ["Ga", 0.6667, 0.1667, 0.1711], ["Ga", 0.8333, 0.5, 0.1711], ["Ga", 0.0, 0.8333, 0.1711], ["Ga", 1.0, 0.3333, 0.1711], ["N", 0.0, 0.5, 0.1852], ["N", 0.1667, 0.8333, 0.1852], ["N", 0.0, 0.0, 0.1852], ["N", 0.1667, 0.3333, 0.1852], ["N", 0.3333, 0.6667, 0.1852], ["N", 0.3333, 0.1667, 0.1852], ["N", 0.5, 0.5, 0.1852], ["N", 0.6667, 0.8333, 0.1852], ["N", 0.5, 0.0, 0.1852], ["N", 0.6667, 0.3333, 0.1852], ["N", 0.8333, 0.6667, 0.1852], ["N", 0.8333, 0.1667, 0.1852], ["Ga", 0.0, 0.5, 0.2281], ["Ga", 0.1667, 0.8333, 0.2281], ["Ga", 0.0, 0.0, 0.2281], ["Ga", 0.1667, 0.3333, 0.2281], ["Ga", 0.3333, 0.6667, 0.2281], ["Ga", 0.3333, 0.1667, 0.2281], ["Ga", 0.5, 0.5, 0.2281], ["Ga", 0.6667, 0.8333, 0.2281], ["Ga", 0.5, 0.0, 0.2281], ["Ga", 0.6667, 0.3333, 0.2281], ["Ga", 0.8333, 0.6667, 0.2281], ["Ga", 0.8333, 0.1667, 0.2281], ["N", 0.1667, 0.6667, 0.2422], ["N", 0.3333, 1.0, 0.2422], ["N", 0.1667, 0.1667, 0.2422], ["N", 0.3333, 0.5, 0.2422], ["N", 0.5, 0.8333, 0.2422], ["N", 0.5, 0.3333, 0.2422], ["N", 0.6667, 0.6667, 0.2422], ["N", 0.8333, 1.0, 0.2422], ["N", 0.6667, 0.1667, 0.2422], ["N", 0.8333, 0.5, 0.2422], ["N", 0.0, 0.8333, 0.2422], ["N", 1.0, 0.3333, 0.2422], ["H", 0.3333, 1.0, 0.2646], ["H", 0.1667, 0.1667, 0.2646], ["H", 0.3333, 0.5, 0.2646], ["H", 0.5, 0.8333, 0.2646], ["H", 0.6667, 0.6667, 0.2646], ["H", 0.6667, 0.1667, 0.2646], ["H", 0.8333, 0.5, 0.2646], ["H", 0.0, 0.8333, 0.2646], ["H", 1.0, 0.3333, 0.2646], ["Hf", 0.488, 0.1313, 0.7655], ["O", 0.9612, 0.5183, 0.9044], ["O", 0.691, 0.8329, 0.6559], ["Hf", 0.6848, 0.7098, 0.9301], ["O", 0.1576, 0.4966, 0.7047], ["O", 0.6843, 0.4911, 0.704], ["O", 0.9298, 0.6286, 0.7436], ["O", 0.3338, 0.1999, 0.6543], ["O", 0.8243, 0.9887, 0.7561], ["Hf", 0.668, 0.8026, 0.7457], ["O", 0.8043, 0.4747, 0.7863], ["O", 0.2817, 0.994, 0.793], ["Hf", 0.9212, 0.7154, 0.7899], ["Hf", 0.575, 0.9433, 0.8229], ["Hf", 0.7347, 0.4127, 0.7413], ["Hf", 0.756, 0.0065, 0.8811], ["O", 0.0671, 0.7879, 0.9192], ["N", 0.5434, 0.059, 0.6599], ["N", 0.8059, 0.8207, 0.7088], ["B", 0.2597, 0.556, 0.7658], ["Hf", 0.2207, 0.8648, 0.8287], ["Hf", 0.9404, 0.1219, 0.7851], ["Hf", 0.8138, 0.9973, 0.6851], ["O", 0.8776, 0.4367, 0.8502], ["N", 0.5681, 0.3576, 0.8376], ["O", 0.4939, 0.4906, 0.9555], ["Hf", 0.4837, 0.9824, 0.7023], ["O", 0.5739, 0.088, 0.799], ["O", 0.8014, 0.6427, 0.653], ["O", 0.5542, 0.0197, 0.9625], ["O", 0.8028, 0.0101, 0.8205], ["O", 0.1281, 0.0115, 0.7078], ["N", 0.0347, 0.7125, 0.6906], ["Hf", 0.1984, 0.9881, 0.9391], ["N", 0.0412, 0.0039, 0.9615], ["O", 0.9876, 0.4779, 0.6536], ["N", 0.0644, 0.881, 0.7624], ["Hf", 0.4683, 0.8294, 0.9404], ["O", 0.3717, 0.5432, 0.8463], ["Hf", 0.6658, 0.6682, 0.68], ["O", 0.5263, 0.8166, 0.7765], ["N", 0.7818, 0.6426, 0.8993], ["O", 0.9903, 0.024, 0.6564], ["N", 0.3635, 0.3424, 0.905], ["N", 0.8192, 0.1329, 0.9558], ["N", 0.5438, 0.3461, 0.7649], ["N", 0.2829, 0.6922, 0.7565], ["Hf", 0.0101, 0.3941, 0.8802], ["O", 0.9901, 0.1702, 0.702], ["Hf", 0.818, 0.5145, 0.9331], ["B", 0.262, 0.0686, 0.7197], ["B", 0.4801, 0.2215, 0.8419], ["N", 0.2009, 0.519, 0.9003], ["O", 0.1784, 0.4947, 0.7899], ["N", 0.3338, 0.3197, 0.7072], ["O", 0.3605, 0.0835, 0.6999], ["O", 0.7707, 0.6211, 0.8287], ["Hf", 0.9892, 0.3352, 0.6836], ["N", 0.3833, 0.0948, 0.8505], ["O", 0.9925, 0.5456, 0.9598], ["N", 0.2884, 0.1038, 0.7497], ["Hf", 0.2654, 0.1661, 0.8789], ["Hf", 0.9651, 0.8491, 0.8897], ["O", 0.1528, 0.3138, 0.9552], ["O", 0.1559, 0.3362, 0.6583], ["Hf", 0.6109, 0.4865, 0.7999], ["O", 0.3051, 0.6394, 0.9579], ["O", 0.502, 0.4883, 0.6606], ["Hf", 0.4603, 0.0041, 0.8848], ["Hf", 0.8572, 0.5222, 0.6758], ["B", 0.6793, 0.1847, 0.6601], ["Hf", 0.9778, 0.8156, 0.7218], ["N", 0.3425, 0.8109, 0.9057], ["N", 0.601, 0.21, 0.7235], ["O", 0.8925, 0.4164, 0.7098], ["O", 0.6003, 0.8265, 0.862], ["O", 0.6245, 0.8024, 0.9619], ["N", 0.6284, 0.0101, 0.9151], ["Hf", 0.3336, 0.3211, 0.7564], ["Hf", 0.3167, 0.4643, 0.9293], ["O", 0.1045, 0.872, 0.8601], ["N", 0.8085, 0.1724, 0.6598], ["N", 0.0992, 0.0516, 0.9055], ["N", 0.0656, 0.6808, 0.8096], ["O", 0.8769, 0.924, 0.859], ["Hf", 0.1495, 0.6596, 0.9276], ["Hf", 0.9912, 0.1169, 0.9357], ["O", 0.9345, 0.9035, 0.8085], ["O", 0.3596, 0.6331, 0.6586], ["O", 0.9082, 0.2783, 0.7852], ["O", 0.1521, 0.2295, 0.7814], ["B", 0.8713, 0.9352, 0.8296], ["N", 0.3793, 0.0991, 0.9102], ["Hf", 0.3959, 0.69, 0.8728], ["O", 0.1959, 0.2242, 0.8447], ["B", 0.18, 0.7966, 0.6797], ["O", 0.2372, 0.8422, 0.9616], ["O", 0.4416, 0.9396, 0.7484], ["O", 0.4129, 0.4433, 0.7947], ["B", 0.6821, 0.0698, 0.9443], ["O", 0.7105, 0.6741, 0.7706], ["O", 0.6645, 0.3703, 0.9031], ["Hf", 0.975, 0.4626, 0.8092], ["Hf", 0.129, 0.6426, 0.7246], ["O", 0.3472, 0.167, 0.9628], ["O", 0.2146, 0.8584, 0.6532], ["O", 0.818, 0.9067, 0.9148], ["Hf", 0.2429, 0.3896, 0.8215], ["O", 0.9303, 0.1965, 0.8937], ["N", 0.6819, 0.3218, 0.6579], ["O", 0.4927, 0.6723, 0.9135], ["O", 0.6689, 0.3574, 0.9593], ["B", 0.413, 0.8138, 0.7612], ["Hf", 0.3449, 0.5163, 0.6931], ["Hf", 0.1692, 0.1741, 0.6786], ["O", 0.0719, 0.3939, 0.839], ["B", 0.1983, 0.9879, 0.7695], ["O", 0.6438, 0.9436, 0.7102], ["Hf", 0.4867, 0.29, 0.9305], ["Hf", 0.5041, 0.2866, 0.6869], ["N", 0.3798, 0.8365, 0.8436], ["Hf", 0.741, 0.4931, 0.864], ["O", 0.5278, 0.6517, 0.7122], ["O", 0.7968, 0.6579, 0.9593], ["O", 0.3061, 0.4884, 0.7474], ["O", 0.6444, 0.079, 0.858], ["N", 0.2804, 0.8059, 0.701]]}, "definitions": "The barrier for holes is the channel's valence edge less the insulator's, and that for electrons is the insulator's conduction edge less the channel's. By our own rule, the glass's valence edge passes over one filled level for every 20 anions, which in oxides usually puts it 0.2 to 0.7 eV under the highest, and with nitrogen can put it further. Its conduction edge passes over up to as many empty levels that are spread over fewer than ten atoms.", "run_times": ["r²SCAN and HSE06 on the channel's crystal (4 atoms): 11 s on 16 vCPUs (Intel Xeon).", "melt, quench and vibrations of the glass with PET-MAD, 6 runs (106 atoms): 1,782 to 2,114 s each on 4 vCPUs (AMD EPYC).", "r²SCAN relaxation of the glass in the DFT code, 6 runs (106 atoms): 197 to 1,132 s each on 16 vCPUs (AMD EPYC, Intel Xeon).", "levels of the glass in the DFT code, once with HSE06 and twice with dielectric-dependent PBE0, 6 runs (106 atoms): 502 to 942 s each on 16 vCPUs (AMD EPYC, Intel Xeon).", "melt and quench of the insulator on the channel with PET-MAD, 10 runs (295 atoms): 1,401 to 2,539 s each on 16 vCPUs (AMD EPYC).", "r²SCAN relaxation of the stack in the DFT code, 10 runs (385 atoms): 489 to 1,904 s each on 16 vCPUs (AMD EPYC, Intel Xeon)."]}